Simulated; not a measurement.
{"formula": "LaInS3", "space_group": "Pnma", "property": "point defect", "of": {"defect": "In on S's site", "site": ["S", "4c", 0.3491, 0.25, 0.5118]}, "method": {"name": "DD-RSH-CAM supercell at one k-point, with the atoms held where r²SCAN left them after a search in PBEsol, and corrected for its size", "program": "VASP 6.6.1, with our DFT code for the band gap and the permittivities, and pydefect 0.10.1 for the correction"}, "notes": ["The remaining notes are on the crystal's structure and ground state.", "The gap in r²SCAN is typically 20 to 30% too narrow, by our tests."], "caution": "Some of these results are doubtful; see the notes after them.", "values": {"host_band_gap_eV": 1.96, "stable_charges": [3, 2, 0, -1], "further_charges_may_be_stable": true, "transition_levels": [{"charges": "+3/+2", "above_valence_band_eV": 1.21, "below_conduction_band_eV": 0.75}, {"charges": "+2/0", "above_valence_band_eV": 1.61, "below_conduction_band_eV": 0.35}, {"charges": "0/-1", "above_valence_band_eV": 1.62, "below_conduction_band_eV": 0.34}]}, "structure": {"cell": {"a": 8.061, "b": 4.034, "c": 13.656}, "sites": [["La", "4c", 0.0942, 0.25, 0.1692], ["In", "4c", 0.3387, 0.25, 0.9414], ["S", "4c", 0.1824, 0.25, 0.783], ["S", "4c", 0.3491, 0.25, 0.5118], ["S", "4c", 0.4756, 0.25, 0.1151]], "relaxed_in": "r²SCAN", "starting_structure": "a calculated one from the Open Quantum Materials Database"}, "ground_state": {"method": "r²SCAN", "program": "our DFT code", "energy_above_hull_meV_per_atom": 20, "magnetic_order": "none"}, "notes_on_the_results": {"notes": ["Charges from +3 to −3 were calculated, in a supercell of 80 atoms whose images lie 11.4 Å apart. There, at one mean-value k-point, away from Γ, VASP relaxed 26 defect structures with PBEsol, and then, with r²SCAN, the best at each charge that the defect held. A relaxation stops, often at its first step in the second functional, once it is predicted to gain under 4 meV more in the first or 8 meV in the second, and that gain is counted. One that runs out of steps may have up to 50 meV left. The size correction (after Kumagai and Oba) uses a static permittivity of 24 to 25 by axis. Of three sites it is on the one that is lowest at a charge of −3, by 0.06 and 0.72 eV in PBEsol. Its other charges were started only there, and on another site its levels may differ.", "VASP then ran DD-RSH-CAM on five of the defect's structures and on the perfect cell, with the atoms held. Those are the states that were stable in r²SCAN or might become so, and the hybrid hasn't tested any other charge. The valence-band top is the perfect cell's highest level, moved by r²SCAN's step from its k-point to the true top, and the gap of 2.0 eV is DD-RSH-CAM's by our DFT code. DD-RSH-CAM's share of exact exchange falls from 100% at short range to 12% at long range, which is the inverse of the crystal's electronic permittivity, and is half way between at 0.4 Å.", "As the Fermi level rises through the gap, the defect's charge goes from +3 to +2, then 0, then −1. (+3/+2) lies 1.21 eV above the valence-band top and 0.75 eV below the conduction-band bottom. (+2/0) lies 1.61 eV above the valence-band top and 0.35 eV below the conduction-band bottom. It takes more than one electron at once, but there the charge +1 lies 0.02 eV higher, so near that a negative U isn't shown. (0/−1) lies 1.62 eV above the valence-band top and 0.34 eV below the conduction-band bottom.", "Counting from the valence-band top, the study from r²SCAN's energies, in HSE06's gap of 1.8 eV, has (+3/+2) at 1.09 eV; (+2/0) at 1.45 eV; (0/−1) at 1.54 eV. That puts (+3/+2) 0.70 eV, (+2/0) 0.34 eV and (0/−1) 0.25 eV below HSE06's conduction-band bottom.", "At a charge of −1, it has 2 In at 2.76 Å, 2 S at 3.04 Å and 3 La at 3.07 to 3.62 Å, where S had 2 In at 2.70 Å, 3 La at 2.98 to 3.17 Å and 2 S at 3.18 Å. At a charge of 0, with one unpaired electron and 32% of the atoms' spin on one In, it has 2 In at 2.78 Å, 2 S at 2.98 to 3.02 Å and 3 La at 3.13 to 3.55 Å, where S had 2 In at 2.70 Å, 3 La at 2.98 to 3.17 Å and 2 S at 3.18 Å. At a charge of +2, with one unpaired electron and 39% of the atoms' spin on one In, it has 2 S at 2.62 Å, 2 In at 3.16 Å and 1 La at 3.27 Å, where S had 2 In at 2.70 Å, 3 La at 2.98 to 3.17 Å and 2 S at 3.18 Å (of which 2 La are now 3.28 Å away), and lies 0.4 Å off the site. At a charge of +3, it has 2 S at 2.61 Å, where S had 2 In at 2.70 Å, 3 La at 2.98 to 3.17 Å and 2 S at 3.18 Å (of which 3 La are now 3.32 to 3.37 Å away and 2 In are now 3.20 Å away), and lies 0.4 Å off the site.", "Much of the conduction-band bottom lies on La, whose 4f levels r²SCAN misplaces, so the defect's levels are less sure than usual. Not every starting structure settled in the search for a distortion that traps an electron at a charge of +3, so a lower state at a charge of +2 may have been missed.", "No charge more positive than +3 was calculated, though it may reach one, so a level may be missing. Only the nearest neighbours are listed, so longer bonds may be left out."], "on_the_method": {"known_error": "This sort of defect wasn't checked systematically, but donors' levels deeper than 0.1 eV were 0.4 eV from measured ones on average, and anion vacancies' 0.2 eV."}}, "run_times": {"this_property": ["Our DFT code, r²SCAN DFPT permittivity and Born charges with their ground state (20 atoms, 36 k-points, further k-points of its own for the field's response): 46 s on 16 vCPUs (AMD EPYC).", "Our DFT code, RPA@r²SCAN dielectric matrix at one q-point with its ground state (20 atoms, 2 k-points, 1,852 empty bands, 150 eV screening cutoff): 69 s on 16 vCPUs (AMD EPYC).", "Our DFT code, DD-RSH-CAM single point (20 atoms, 32 k-points): 1.9 min on 32 vCPUs (AMD EPYC).", "Our DFT code, DD-RSH-CAM's screened stand-in single point with band energies (20 atoms, 32 k-points, bands at 2 k-points): 3.1 min on 32 vCPUs (Intel Xeon).", "Our DFT code, r²SCAN single point (20 atoms, 24 k-points): 8 s on 4 vCPUs (AMD EPYC 9R45).", "Our DFT code, HSE06 single point with band energies (20 atoms, 32 k-points, bands at 2 k-points): 3.7 min on 32 vCPUs (Intel Xeon).", "Our DFT code, r²SCAN single point with band energies (20 atoms, 48 k-points, bands at 4 k-points): 32 s on 4 vCPUs (Intel Xeon Platinum 8488C).", "Our DFT code, r²SCAN DFPT Γ-point phonons, permittivity and Born charges with their ground state (20 atoms, 36 k-points, further k-points of its own for the field's response): 98 s on 16 vCPUs (AMD EPYC).", "pydefect, finite-size charge corrections, 39 runs: 2 to 7 s each on 4 vCPUs, summing to 1.9 min.", "Its runs, timed or not, include those on the perfect crystal, and the semilocal search for the defect's structures."]}}